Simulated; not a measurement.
{"formula": "Rb4YbI6", "space_group": "R-3c", "property": "Bader charges", "method": {"name": "r²SCAN+rVV10, with Bader's analysis of the density", "program": "our DFT code", "known_error": "In our tests on over 100 crystals, our DFT code's and VASP's mean charges of an element differed by 0.01 e in the median, and by about 0.3 e at most, in perchlorates, where our DFT code's match a calculation with all the electrons."}, "notes": ["A Bader charge is not an oxidation state: in a salt it's usually smaller, and in an alloy it also counts how the atoms share the space.", "Our own script averages the atoms' charges, and gives any maximum of the density on a bond between two like atoms of a non-metal or metalloid to those atoms.", "The values leave out spin–orbit coupling.", "The remaining notes are on the crystal's structure and ground state.", "r²SCAN binds trivalent Yb too weakly, by about 0.6 eV for each Yb atom beyond its usual error, and divalent YbCl₂ by 0.4, in our tests against measurement.", "r²SCAN puts ytterbium's filled 4f states too high, so the real gap may be much wider than r²SCAN's.", "The ground state's band edges weren't searched for again with spin–orbit coupling, so its gap with that may be too wide. The ground state's two gaps alone don't show whether spin–orbit coupling has inverted the bands.", "With spin–orbit coupling a gap in r²SCAN+rVV10 is usually too narrow, unless the bands are inverted, so it needn't be nearer the real one than the gap without."], "structure": {"cell": {"a": 13.993, "c": 17.349}, "sites": [["Rb", "6a", 0, 0, 0.25], ["Rb", "18e", 0.3817, 0, 0.25], ["Yb", "6b", 0, 0, 0], ["I", "36f", 0.0335, 0.1963, 0.396]], "relaxed_in": "r²SCAN+rVV10", "starting_structure": "a calculated one from the Materials Project"}, "values": {"mean_charges_e": {"Rb": 0.83, "Yb": 1.47, "I": -0.8}, "mean_basin_volumes_Å3": {"Rb": 30.0, "Yb": 18.0, "I": 55.8}}, "ground_state": {"method": "r²SCAN+rVV10", "program": "our DFT code", "energy_above_hull_meV_per_atom": 0, "magnetic_order": "none"}, "notes_on_the_results": {"notes": ["The basins leave out 4% of the cell, where the density is under 0.001 electrons per bohr³."]}, "run_times": {"this_property": ["Our DFT code, r²SCAN+rVV10 single point with Bader charges (22 atoms, 54 k-points): 38 s on 16 vCPUs (AMD EPYC)."]}}